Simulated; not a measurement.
{"formula": "MnInAlTe4", "space_group": "I-4", "property": "magnetic ground state among collinear orders", "method": {"name": "r²SCAN+rVV10", "program": "dft", "known_error": "On insulators without a U in our tests, it told rightly whether a magnet has a net moment or is an antiferromagnet in 124 of 135, missed measured ordered moments by 0.4 μB on average, and gave an order to 9 of 22 that really have none. Its competing phases and elements may have used one too. Put on one zero, their energies agreed within 0.13 meV per atom in nine of ten, but about one magnetic run in fifty ended in another state."}, "notes": ["The moments are spins alone, and a site's is that within a sphere whose radius is about 0.4 of its atom's shortest bond.", "The values with spin–orbit coupling rest on a further run, with no atom moved and the spins started along c. All the others leave it out.", "Without a U, the gap in r²SCAN+rVV10 of a compound with moments on an open d shell can be several times too narrow.", "With spin–orbit coupling a gap in r²SCAN+rVV10 is usually too narrow, so it needn't be nearer the real one than the gap without."], "caution": "Some of these results are doubtful; see the notes after them.", "structure": {"cell": {"a": 6.228, "c": 11.97}, "sites": [["Mn", "2a", 0, 0, 0], ["In", "2b", 0, 0, 0.5], ["Al", "2c", 0, 0.5, 0.25], ["Te", "8g", 0.2363, 0.2533, 0.8603]], "relaxed_in": "r²SCAN+rVV10", "starting_structure": "a calculated one, made by putting other elements into a structure from the Materials Project or the Crystallography Open Database and relaxing it with the learned potential PET-OMat"}, "values": {"magnetic_order": "antiferromagnetic", "kind_of_order_is_decided_in_this_method": true, "net_moment_μB_per_formula_unit": 0.0, "site_moments_μB": {"Mn": [4.37, -4.37]}, "with_spin_orbit": {"sizes_of_spin_moments_μB": {"Mn": 4.37}}, "without_it_on_the_same_k_points": {"sizes_of_spin_moments_μB": {"Mn": 4.37}}, "list_of_orders": [{"order": "the ground state's order (spins opposed in half of the Mn–Mn pairs at 6.23 Å and half at 7.43 Å)", "energy_meV_per_magnetic_atom": -9.1}, {"order": "spins opposed in all of the Mn–Mn pairs at 6.23 Å and half at 7.43 Å", "energy_meV_per_magnetic_atom": -3.5}, {"order": "spins opposed in none of the Mn–Mn pairs at 6.23 Å and all at 7.43 Å", "energy_meV_per_magnetic_atom": -2.7}, {"order": "parallel spins", "energy_meV_per_magnetic_atom": 0}]}, "ground_state": {"method": "r²SCAN+rVV10", "program": "dft", "energy_above_hull_meV_per_atom": 0}, "notes_on_the_results": {"notes": ["By their coarse meshes of k-points, the list's energies can be several meV off.", "Spins are opposed in half of the Mn–Mn pairs at 6.23 Å and in half at 7.43 Å. The spins form alternating (101) layers, 5.5 Å apart. With its spins parallel, the net moment is 5.00 μB per formula unit, which counts the spin outside the spheres too.", "This is the lowest state found from four collinear starts. The list's distances and energies, per Mn, are from rougher runs with fewer k-points, on the structure relaxed from parallel spins. With the full k-points, and relaxed only where that promised a gain, this state lies 8.8 meV per Mn below parallel spins. Relaxing this order promised next to no gain, so its structure is the one to which the parallel start relaxed."]}}